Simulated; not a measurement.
{"material": "amorphous Hf₅₁Al₃₃Zr₁₆ oxide", "family": "amorphous high-κ oxides", "design": {"base": "Hf", "second": "Al", "second_percent": 33, "third": "Zr", "third_percent": 16, "fourth": null, "fourth_percent": 0, "nitrogen": 0}, "nominal_atomic_percent": {"Al": 11.64, "Hf": 17.99, "O": 64.73, "Zr": 5.64}, "method": "One cell of this glass, which learned potentials quenched from the melt and DFT then relaxed. One cell's values scatter about the glass's. Springs kept the hot anions from pairing. So fast a quench leaves more disorder than a real glass has, and the composition may really crystallise or unmix. VASP then calculated the cells in r²SCAN+rVV10 at one k-point, without spin. A cell counts as relaxed if no force is over 0.15 eV/Å. A learned potential proposes how the ions follow a strain or a field, and directions in which it slides are pinned. That can leave one cell's modulus a fifth too high. The moduli are Voigt's averages, an upper bound. Neighbours are counted within 1.32 times the cation's usual distance to its three nearest anions, and their means are over the cations. The mean bond length averages each kind of bond's median. The formation energy is from the elements' crystals and molecules, whose runs had their own cutoff and k-meshes, with no correction. The electrons' responses are plain r²SCAN's. The spectrum is of independent electrons on a finer mesh, with the empty bands raised by HSE06's shift. Tauc's line is fitted where α is 30,000 to 200,000 per cm, and no gap is given where it ends well below the cells' lowest transitions. The index is at 633 nm, from ε∞ in a finite field, with that spectrum's dispersion.", "check_against_measurements": {"summary": "Against measurements on dense films and bulk glasses of oxides and oxynitrides, this method's mean error, and its root-mean-square error in a change, were: density 1% low and 5% (45 cases); Young's modulus 18% low and 21% (29 cases); index 1% high and 3% (34 cases); dielectric constant κ 3% low and 37% (76 cases); Tauc gap 13% low and 23% (31 cases, and 1 with no value). Over amorphous materials of all sorts, they were 1% high and 2% for 50 bond lengths, and 1% high and 13% for 53 coordination numbers. No formation energy or thermal conductivity was compared.", "properties": {"density": {"bar": "met", "least_change_taken_as_resolved": "12%"}, "Young's modulus": {"bar": "missed, with an error in a change of 21% (23% among films), against a bar of 11% and 64% for predicting no change", "least_change_taken_as_resolved": "26%"}, "refractive index": {"bar": "missed, with an error in a change of 4.1% among films, against a bar of 3.5% and 19% for predicting no change", "least_change_taken_as_resolved": "7%"}, "dielectric constant κ": {"bar": "missed, with an error in a change of 37% (45% among films), against a bar of 15% and 90% for predicting no change", "least_change_taken_as_resolved": "57%"}, "Tauc gap": {"bar": "missed, with an error in a change of 23%, against a bar of 9% and 39% for predicting no change", "least_change_taken_as_resolved": "26%"}, "mean bond length": {"bar": "missed, with an error in a change of 2.7% among films, against a bar of 2% and 22% for predicting no change", "least_change_taken_as_resolved": "4%"}, "mean coordination number": {"bar": "missed, with an error in a change of 13% (15% among films), against a bar of 10% and 69% for predicting no change", "least_change_taken_as_resolved": "17%"}}}, "atoms_in_the_cell": {"Al": 12, "Hf": 19, "O": 66, "Zr": 5}, "density_g_per_cm3": 6.952, "youngs_modulus_gpa": 139.651, "mean_coordination": 5.778, "mean_bond_length_angstrom": 2.034, "formation_energy_ev_per_atom": -3.551, "bulk_modulus_gpa": 128.779, "shear_modulus_gpa": 52.928, "failures": [], "structure_from_the_learned_potential": {"cubic_cell_side_angstrom": 10.795, "positions_angstrom": {"Al": [[6.163, 10.51, 8.162], [3.381, 10.314, 6.458], [6.478, 5.187, 3.522], [9.689, 5.088, 4.594], [0.224, 8.539, 9.969], [5.802, 3.332, 5.78], [9.839, 0.516, 8.148], [0.891, 3.717, 9.303], [1.253, 4.273, 3.526], [4.412, 7.475, 3.293], [6.063, 9.491, 5.322], [8.675, 3.556, 7.122]], "Hf": [[8.789, 3.588, 2.227], [3.343, 1.747, 3.652], [4.033, 3.553, 8.93], [2.092, 9.435, 1.587], [3.638, 5.329, 5.81], [8.294, 9.203, 3.482], [8.755, 8.4, 6.897], [7.449, 1.943, 9.76], [3.043, 0.48, 9.616], [0.035, 6.018, 7.594], [5.634, 10.56, 0.793], [8.872, 1.116, 5.442], [1.393, 7.592, 4.915], [1.339, 2.035, 6.667], [6.52, 1.369, 3.284], [10.69, 0.777, 10.791], [5.57, 3.458, 0.9], [2.531, 3.675, 0.958], [2.913, 7.797, 7.966]], "O": [[6.493, 1.638, 0.981], [4.744, 0.632, 2.667], [5.187, 2.131, 4.669], [0.945, 7.642, 8.605], [2.068, 0.185, 3.054], [6.178, 8.656, 0.517], [5.85, 3.207, 9.595], [5.11, 0.178, 9.501], [4.425, 4.985, 0.267], [1.157, 7.887, 0.56], [2.407, 4.473, 9.757], [2.854, 0.976, 5.63], [10.414, 7.618, 6.055], [5.173, 10.146, 6.674], [2.397, 3.777, 4.866], [9.215, 7.769, 2.627], [0.185, 1.495, 5.077], [7.127, 10.321, 2.356], [7.534, 8.395, 5.301], [0.368, 5.928, 4.079], [4.283, 6.652, 7.113], [5.628, 6.364, 2.556], [8.999, 6.914, 8.231], [5.532, 4.91, 4.952], [10.565, 5.068, 9.401], [7.164, 9.0, 8.187], [9.675, 10.405, 4.105], [1.145, 2.398, 10.517], [3.701, 8.009, 1.773], [5.091, 8.781, 4.156], [7.084, 0.108, 4.874], [9.253, 10.338, 6.788], [8.194, 3.914, 8.726], [0.014, 10.391, 1.628], [9.641, 5.188, 1.233], [8.218, 5.239, 3.702], [7.711, 3.8, 0.427], [1.65, 2.62, 2.621], [0.964, 3.812, 7.546], [9.568, 7.56, 10.709], [1.19, 8.251, 3.085], [6.648, 3.557, 2.723], [1.559, 5.154, 1.944], [8.515, 1.91, 3.573], [0.81, 0.762, 8.093], [7.485, 10.626, 10.383], [9.675, 2.093, 7.057], [4.594, 3.817, 6.991], [10.339, 3.7, 3.668], [1.412, 10.196, 10.383], [6.974, 6.585, 10.273], [3.083, 9.87, 8.163], [2.545, 8.841, 5.983], [7.507, 2.973, 5.941], [9.544, 4.903, 6.322], [3.046, 2.001, 8.191], [3.813, 2.339, 10.71], [3.835, 7.575, 9.696], [9.934, 2.034, 1.453], [1.831, 6.241, 6.591], [9.843, 9.822, 9.397], [4.038, 3.293, 2.305], [7.189, 1.114, 7.97], [3.614, 10.409, 0.616], [9.424, 1.618, 9.53], [3.213, 6.623, 4.3]], "Zr": [[7.871, 8.62, 10.099], [0.007, 6.826, 1.826], [0.131, 1.06, 3.07], [4.95, 6.994, 0.365], [8.615, 5.404, 10.144]]}}, "structure_relaxed_by_dft": {"cubic_cell_side_angstrom": 10.768, "positions_angstrom": {"Al": [[6.141, 10.488, 8.141], [3.375, 10.293, 6.449], [6.453, 5.164, 3.51], [9.651, 5.09, 4.584], [0.248, 8.531, 9.956], [5.784, 3.318, 5.767], [9.832, 0.53, 8.109], [0.876, 3.676, 9.276], [1.237, 4.256, 3.53], [4.402, 7.441, 3.276], [6.063, 9.443, 5.329], [8.645, 3.555, 7.093]], "Hf": [[8.764, 3.574, 2.22], [3.334, 1.739, 3.64], [4.028, 3.605, 8.93], [2.091, 9.41, 1.578], [3.627, 5.309, 5.807], [8.247, 9.169, 3.474], [8.748, 8.377, 6.904], [7.419, 1.923, 9.732], [2.996, 0.522, 9.584], [0.049, 5.991, 7.588], [5.6, 10.54, 0.781], [8.848, 1.112, 5.431], [1.389, 7.571, 4.905], [1.353, 2.063, 6.629], [6.504, 1.357, 3.268], [10.627, 0.755, 10.76], [5.552, 3.452, 0.892], [2.501, 3.658, 0.963], [2.903, 7.789, 7.938]], "O": [[6.47, 1.635, 0.982], [4.724, 0.626, 2.646], [5.168, 2.124, 4.652], [0.951, 7.614, 8.597], [2.057, 0.185, 3.041], [6.168, 8.644, 0.509], [5.833, 3.177, 9.559], [5.096, 0.212, 9.475], [4.432, 4.971, 0.182], [1.184, 7.854, 0.558], [2.36, 4.467, 9.764], [2.856, 0.975, 5.619], [10.402, 7.597, 6.056], [5.159, 10.115, 6.66], [2.359, 3.745, 4.89], [9.199, 7.729, 2.662], [0.187, 1.478, 5.062], [7.113, 10.301, 2.332], [7.534, 8.359, 5.312], [0.376, 5.904, 4.087], [4.283, 6.619, 7.118], [5.599, 6.322, 2.523], [8.979, 6.896, 8.248], [5.511, 4.896, 4.938], [10.527, 5.028, 9.388], [7.149, 8.988, 8.171], [9.641, 10.361, 4.093], [1.162, 2.341, 10.474], [3.704, 8.009, 1.767], [5.121, 8.731, 4.136], [7.071, 0.087, 4.86], [9.253, 10.311, 6.761], [8.15, 3.906, 8.69], [10.761, 10.333, 1.623], [9.613, 5.169, 1.228], [8.187, 5.229, 3.689], [7.691, 3.776, 0.419], [1.635, 2.615, 2.625], [0.971, 3.838, 7.524], [9.568, 7.565, 10.716], [1.199, 8.234, 3.08], [6.629, 3.541, 2.718], [1.557, 5.147, 1.959], [8.496, 1.884, 3.546], [0.828, 0.781, 8.065], [7.476, 10.61, 10.358], [9.665, 2.107, 7.031], [4.588, 3.805, 6.98], [10.298, 3.69, 3.667], [1.385, 10.154, 10.347], [6.959, 6.578, 10.255], [3.068, 9.866, 8.149], [2.556, 8.816, 5.97], [7.492, 2.962, 5.901], [9.508, 4.91, 6.312], [3.026, 2.051, 8.174], [3.807, 2.356, 10.686], [3.826, 7.592, 9.672], [9.911, 2.027, 1.441], [1.841, 6.226, 6.582], [9.819, 9.801, 9.357], [4.023, 3.301, 2.299], [7.19, 1.101, 7.926], [3.577, 10.418, 0.598], [9.401, 1.635, 9.486], [3.209, 6.595, 4.286]], "Zr": [[7.868, 8.596, 10.081], [0.011, 6.806, 1.815], [0.112, 1.032, 3.063], [4.949, 6.982, 0.348], [8.588, 5.376, 10.108]]}}, "run_times": ["melt and quench on the learned potential PET-MAD-S 1.6 (102 atoms): 8,041 s on 4 vCPUs (AMD EPYC).", "r²SCAN+rVV10 relaxation in VASP, 6 runs (97 to 102 atoms): 172 to 469 s each on 16 vCPUs (AMD EPYC).", "r²SCAN response to a field in VASP, 4 runs (99 to 102 atoms): 763 to 1,907 s each on 16 vCPUs (AMD EPYC, Intel Xeon).", "r²SCAN+rVV10 force constants in VASP, 4 runs (99 to 102 atoms): 388 to 820 s each on 16 vCPUs (AMD EPYC, Intel Xeon).", "r²SCAN+rVV10 elastic constants in VASP, 6 runs (97 to 102 atoms): 679 to 1,850 s each on 16 vCPUs (AMD EPYC, Intel Xeon).", "HSE06 levels in VASP, 4 runs (99 to 102 atoms): 176 to 252 s each on 16 vCPUs (AMD EPYC, Intel Xeon).", "r²SCAN optical spectrum in VASP, 4 runs (99 to 102 atoms): 369 to 735 s each on 16 vCPUs (AMD EPYC, Intel Xeon).", "melt and quench on the learned potential PET-MAD-S 1.6 (with VASP's single points, to correct its pressure), 5 runs (97 to 102 atoms): 3,555 to 9,560 s each on 4 vCPUs (AMD EPYC, Intel Xeon)."]}